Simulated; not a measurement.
{"formula": "NiP4O11", "space_group": "P2_1/c", "property": "band gap and magnetic moments under pressure", "method": {"name": "r²SCAN+U (U = 2.4 eV on Ni), from cells of slightly less and more volume with the shape and atoms relaxed, at 0 K", "program": "dft", "known_error": "In our tests of r²SCAN on nine mostly stiff crystals without moments, the gap's dE/d ln V was on average 1.0 eV from the measured one and its dE/dP 7 meV per GPa, though a soft crystal's error per GPa can be many times that, and those tests say nothing of a magnet's slopes."}, "notes": ["The remaining notes are on the crystal's structure and ground state.", "In our tests on oxides of divalent Mn or Ni, the gap in r²SCAN with a U was mostly too narrow, by up to 1.8 eV.", "r²SCAN+U can choose the wrong magnetic order, or give one to a crystal that really has none."], "caution": "The crystal's structure or ground state is in some doubt; see the notes after the results.", "values": {"gap_slope_with_pressure_meV_per_GPa": 39.0, "gap_slope_with_log_volume_eV": -1.27, "least_direct_gap_slope_with_log_volume_eV": -1.2, "log_moment_slope_with_log_volume": -0.02, "hydrostatic_bulk_modulus_GPa": 32.6}, "structure": {"cell": {"a": 9.407, "b": 8.044, "c": 13.187, "beta": 123.54}, "sites": [["Ni", "4e", 0.2473, 0.0147, 0.2806], ["P", "4e", 0.1367, 0.1131, 0.8251], ["P", "4e", 0.3153, 0.6123, 0.2552], ["P", "4e", 0.3307, 0.6256, 0.0428], ["P", "4e", 0.3307, 0.5003, 0.5729], ["O", "4e", 0.0113, 0.5799, 0.6675], ["O", "4e", 0.1504, 0.242, 0.264], ["O", "4e", 0.1702, 0.5533, 0.2693], ["O", "4e", 0.2274, 0.5412, 0.9244], ["O", "4e", 0.2465, 0.071, 0.1281], ["O", "4e", 0.2515, 0.568, 0.1209], ["O", "4e", 0.2751, 0.6793, 0.5205], ["O", "4e", 0.3075, 0.1045, 0.9643], ["O", "4e", 0.3655, 0.7135, 0.7897], ["O", "4e", 0.4675, 0.0134, 0.8374], ["O", "4e", 0.4822, 0.118, 0.3797]], "relaxed_in": "r²SCAN+U (U = 2.4 eV on Ni)", "starting_structure": "a measured one from the Crystallography Open Database"}, "ground_state": {"method": "r²SCAN+U", "program": "dft", "energy_above_hull_meV_per_atom": 0, "band_gap_eV": 5.06, "magnetic_order": "ferromagnetic", "kind_of_order_is_decided_in_this_method": false}, "notes_on_the_results": {"notes": ["With 2% less and more volume (steps of 0.02 in ln V), and the shape and atoms relaxed, in the same magnetic order, the pressure changes by +0.67 and −0.63 GPa, which is a bulk modulus of 32.6 GPa. Each 1% of volume changes a by 0.38%, b by 0.35% and c by 0.14%, and the angles too.", "The r²SCAN+U gap changes by +23 meV when squeezed and by −27 meV when stretched, so dE/d ln V is −1.27 eV and dE/dP is 39.0 meV per GPa.", "The least direct gap changes by +22 meV when squeezed and by −26 meV when stretched, so its dE/d ln V is −1.20 eV and its dE/dP is 36.9 meV per GPa.", "The integral of the spin density's size, which is 0.13 μB per atom, changes by +0.04% when squeezed and by −0.04% when stretched, so d ln m/d ln V is −0.02. The net moment doesn't change.", "The remaining notes are on the crystal's structure and ground state.", "The magnetic order is undecided, since the lowest states are too close to rank with confidence."]}, "run_times": {"this_property": ["r²SCAN+U relaxation in a fixed cell, 7 runs (64 atoms, 48 k-points, spin-polarised): from 2.3 min (4 steps) to 3.9 min (6 steps) on 16 vCPUs (AMD EPYC), summing to 21 min.", "r²SCAN+U single point with band energies, 3 runs (64 atoms, 48 k-points, spin-polarised): from 94 s (bands at 34 k-points) to 1.8 min (bands at 35 k-points) on 16 vCPUs (AMD EPYC), summing to 5.0 min.", "Together these used 6.9 vCPU-hours."]}}